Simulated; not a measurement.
{"material": "Pbca HfO₂(011) on P4/mmm TiAl(101)", "what": "A dielectric film's permittivity, and the inverse capacitance of its ideal interface, calculated in r²SCAN+rVV10", "check_against_measurements": "The interface capacitance from this method failed its check against measurements, so it is only an ideal, abrupt interface's and shouldn't be taken for a real device's. On six measured capacitors it did worse than guessing, being about 60 m²/F too low for two of amorphous Al₂O₃, for which sapphire stood in, and from 7 too low to 9 too high for the others. The permittivities were far better than guessing, but also missed the bars that were set beforehand: the static one through a few crystals with soft modes, and the electronic one narrowly.", "cell": {"method": "Both lattices are from r²SCAN+rVV10 in VASP, and the electrode is strained to fit the film. This is the pair's smallest fit, whose faces needn't be those that would grow. The learned potential PET-MAD, with D3's dispersion, relaxed 32 placings and chose the endings and how the two lie. r²SCAN+rVV10 in our DFT code then relaxed the stack to 0.01 eV/Å, within any symmetry that it nearly had, and with the electrode's last 3 Å held where that potential left it. The DFT runs have no spin. It wasn't searched for unstable modes, and nothing tests whether the two would react.", "film": {"bulk_lattice_lengths_A": [5.037, 9.968, 5.214], "atoms": 120, "thickness_between_outer_atoms_A": 22.9, "plane_at_the_interface_before_relaxing": "2 O and 2 Hf"}, "electrode": {"bulk_lattice_lengths_A": [2.806, 2.806, 4.061], "atoms": 40, "thickness_between_outer_atoms_A": 10.2, "plane_at_the_interface_before_relaxing": "4 Ti and 4 Al", "strain_in_the_plane": "+2.0% and +0.2%"}, "shortest_distance_across": "2.01 Å, from the electrode's Al to the film's O"}, "definitions": "The permittivity is along the film's normal. For a film of thickness t, 1/C per area is t/(ε ε₀) plus this one interface's inverse capacitance, and a capacitor's other interface adds its own. t counts from where the film would begin if all its atoms had the density of its middle, and each Å by which that plane is moved into the film adds 11.29/ε m²/F. A negative value only means that the film acts thinner than t. The added oxide thickness is the same quantity in Å of SiO₂. The electrode's imperfect screening is included. A small part of that, the Fermi level's rise within its bands, was worked out from its levels outside the program. Here t counts from 0.55 Å above the electrode's highest atom. Our DFT code's own output counts t from the input's dielectric_boundary, midway between the two sides, and lacks that small part, so it prints another value.", "with_relaxed_ions": {"method": "r²SCAN+rVV10, on 5×3 k-points with 0.15 eV of Gaussian smearing. A charged sheet over the film draws in 3×10¹² electrons per cm², and the values come from a straight line through the potential's change in the film. The ions relax in its field, at 0 K, with the film free along its normal and in shear but clamped in its plane. Constant forces cancel those that the first relaxation left.", "program": "Our DFT code (PAW, 500 eV)", "known_error": "The permittivity was a median of 4% from measurements at room temperature, on 39 crystals, but four of the five measured above 30 came out 18 to 110% too high. The inverse capacitance failed its check, and in trials on about 40 stacks a thicker film, a tighter relaxation or an electrode's finer k-mesh moved it by up to 0.8 m²/F, but for one that then fell into another structure.", "warnings": ["Some of these results are doubtful; see the notes after them."], "errors_from_the_lines_bend_and_any_leak_alone": {"permittivity": 0.2, "inverse_capacitance_m2_per_F": 0.08}, "static_permittivity": 20.1, "inverse_interface_capacitance_m2_per_F": -0.5, "added_oxide_thickness_A": -0.2, "notes_on_the_results": {"warnings": ["The gate stack's results may be inaccurate because the permittivity varies by 1.1% near the middle of the film. Use a thicker film of one material."]}}, "with_frozen_ions": {"method": "r²SCAN+rVV10, on 5×3 k-points with 0.15 eV of Gaussian smearing. A charged sheet over the film draws in 3×10¹² electrons per cm², and the values come from a straight line through the potential's change in the film. The ions are frozen.", "program": "Our DFT code (PAW, 500 eV)", "known_error": "The permittivity was 5% too high on average, against 36 measured crystals. This inverse capacitance wasn't compared with measurements. A k-mesh twice as fine moved it by up to 0.3 m²/F on ten electrodes. VASP repeated it within 0.5 on five of the six stacks that had a value in both codes.", "errors_from_the_lines_bend_and_any_leak_alone": {"permittivity": 0.01, "inverse_capacitance_m2_per_F": 0.08}, "electronic_permittivity": 4.8, "inverse_interface_capacitance_m2_per_F": -1.0, "added_oxide_thickness_A": -0.4}, "bulk_crystal": {"method": "The dielectric response of the film's bulk crystal in r²SCAN+rVV10, along the film's normal, at 0 K and in a fixed cell", "program": "our DFT code", "known_error": "Against measurements, the electronic value was 5% too high on average (41 crystals). The static one was a median of 5% off (43), but up to 60% too high where a mode is soft, and over three times too high in rutile.", "pressure_at_this_lattice_GPa": 1.1, "static_permittivity": 19.6, "electronic_permittivity": 4.79}, "structure": {"about": "As relaxed above. The first 120 atoms are the film's.", "cell_in_the_plane_A": [[5.037, 0.0], [0.0, 11.249]], "symbols": "Hf O Hf O O O O O O Hf O Hf Hf O Hf O O O O O O Hf O Hf Hf O Hf O O O O O O Hf O Hf Hf O Hf O O O O O O Hf O Hf Hf O Hf O O O O O O Hf O Hf Hf O Hf O O O O O O Hf O Hf Hf O Hf O O O O O O Hf O Hf Hf O Hf O O O O O O Hf O Hf Hf O Hf O O O O O O Hf O Hf Hf O Hf O O O O O O Hf O Hf Ti Al Ti Al Ti Al Ti Al Ti Al Ti Al Ti Al Ti Al Ti Al Ti Al Ti Al Ti Al Ti Al Ti Al Ti Al Ti Al Ti Al Ti Al Ti Al Ti Al", "positions_A": "4.24 1.84 38.90; 0.48 3.09 39.69; 1.33 7.39 39.00; 2.36 8.98 39.55; 2.51 5.73 38.91; 0.04 5.72 38.80; 2.63 0.47 38.59; 0.08 0.02 38.76; 4.60 8.09 38.33; 3.63 9.90 38.29; 3.01 3.12 37.99; 1.24 4.21 38.20; 3.80 6.27 37.32; 2.02 7.51 37.16; 1.30 0.42 37.01; 0.31 2.26 37.21; -0.04 10.08 36.54; 2.51 10.00 36.53; 0.01 4.73 36.46; 2.50 4.87 36.28; 3.05 1.20 36.01; 3.69 3.15 35.96; 4.43 7.42 35.68; 1.17 8.57 35.62; 3.77 10.81 34.92; 0.60 0.61 34.94; 1.18 4.99 34.62; 1.83 6.92 34.50; 2.42 3.28 34.30; 4.96 3.19 34.23; 2.46 9.32 34.09; 4.97 9.24 33.96; 4.33 5.58 33.76; 3.71 7.52 33.69; 3.13 0.70 33.36; 1.23 1.72 33.37; 3.70 3.94 32.61; 1.81 4.98 32.59; 1.24 9.39 32.28; 0.61 0.08 32.22; -0.03 7.67 31.99; 2.49 7.62 31.88; -0.04 2.47 31.78; 2.48 2.42 31.66; 3.13 10.01 31.43; 3.75 0.70 31.36; 4.33 5.10 31.06; 1.19 6.15 31.05; 3.76 8.36 30.30; 0.61 9.40 30.27; 1.18 2.56 29.97; 1.81 4.50 29.89; 2.46 0.85 29.67; 4.98 0.79 29.56; 2.46 6.89 29.46; 4.98 6.82 29.35; 4.33 3.18 29.12; 3.70 5.11 29.05; 3.13 9.52 28.75; 1.24 10.57 28.72; 3.70 1.52 27.98; 1.81 2.57 27.96; 1.24 6.98 27.66; 0.61 8.91 27.58; -0.04 5.26 27.36; 2.48 5.20 27.25; -0.04 0.05 27.13; 2.48 11.24 27.03; 3.13 7.59 26.82; 3.76 9.53 26.73; 4.33 2.68 26.43; 1.18 3.73 26.41; 3.75 5.94 25.67; 0.61 6.99 25.65; 1.19 0.14 25.33; 1.81 2.08 25.26; 2.46 9.68 25.04; 4.97 9.62 24.93; 2.45 4.47 24.83; 4.97 4.41 24.72; 4.33 0.76 24.47; 3.70 2.69 24.42; 3.14 7.12 24.13; 1.24 8.16 24.10; 3.71 10.36 23.33; 1.80 0.15 23.32; 1.23 4.56 23.03; 0.61 6.50 22.98; -0.04 2.82 22.73; 2.47 2.77 22.61; -0.02 8.91 22.50; 2.50 8.81 22.39; 3.10 5.17 22.22; 3.78 7.09 22.12; 4.33 0.21 21.73; 1.17 1.29 21.74; 3.75 3.50 21.07; 0.53 4.64 21.05; 1.22 8.95 20.71; 1.85 10.89 20.65; 2.50 7.25 20.41; 4.98 7.32 20.37; 2.42 2.08 20.14; 4.96 1.98 20.09; 4.53 9.74 19.40; 3.64 0.37 19.71; 3.03 4.65 19.58; 1.25 5.77 19.49; 3.70 7.86 18.65; 1.87 8.91 18.69; 1.20 2.17 18.27; 0.59 4.04 18.47; 4.72 0.73 17.91; 2.25 0.34 18.08; -0.04 6.40 18.10; 2.56 6.36 17.66; 2.92 2.89 17.29; 3.86 4.71 17.71; 4.25 8.64 16.80; 0.78 10.21 17.56; 4.38 3.83 6.12; 1.84 5.24 6.00; 2.77 3.84 8.38; 0.25 5.24 8.36; 1.19 3.85 10.63; 3.68 5.27 10.68; 4.62 3.82 12.87; 2.07 5.25 13.00; 3.01 3.65 15.22; 0.39 5.14 15.17; 4.38 6.65 6.12; 1.84 8.05 6.00; 2.77 6.65 8.38; 0.25 8.06 8.36; 1.14 6.65 10.69; 3.68 8.04 10.70; 4.60 6.67 13.09; 2.10 8.05 13.04; 2.78 6.53 15.54; 0.50 8.14 15.33; 4.38 9.46 6.12; 1.84 10.86 6.00; 2.77 9.46 8.38; 0.25 10.87 8.36; 1.17 9.44 10.63; 3.70 10.86 10.65; 4.68 9.47 12.94; 2.14 10.84 12.93; 3.08 9.53 15.32; 0.59 10.98 14.98; 4.38 1.02 6.12; 1.84 2.43 6.00; 2.77 1.02 8.38; 0.25 2.43 8.36; 1.20 1.02 10.69; 3.69 2.43 10.64; 4.51 1.04 12.93; 2.06 2.40 12.97; 3.32 0.98 16.22; 0.48 2.40 15.14"}, "run_times": ["structure search with the learned potential PET-MAD and D3 (160 atoms): 330 s on 16 vCPUs (AMD EPYC).", "r²SCAN+rVV10 relaxation of the stack in our DFT code (160 atoms): 946 s on 32 vCPUs (AMD EPYC).", "r²SCAN+rVV10 gating of the stack with frozen ions in our DFT code (160 atoms): 804 s on 32 vCPUs (AMD EPYC).", "r²SCAN+rVV10 gating of the stack with relaxed ions in our DFT code (160 atoms): 3,705 s on 60 vCPUs (Intel Xeon).", "r²SCAN+rVV10 dielectric response of the bulk crystal in our DFT code (24 atoms): 160 s on 16 vCPUs (AMD EPYC)."]}